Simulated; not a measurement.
{"formula": "Na6OSI2", "space_group": "Fm-3m", "property": "refractive index and optical absorption", "method": {"name": "r²SCAN by independent particles, moved to HSE06's gap, without excitons, local fields, phonons or spin–orbit coupling", "program": "dft", "known_error": "In our tests on 54 crystals with direct gaps over 1.2 eV, it missed the refractive index measured below the gap by 3% on average, while Abbe numbers were about a quarter too high, and absorption near the edge was often only half the measured."}, "notes": ["The onsets share the error of HSE06's gap. In our tests on 150 semiconductors to which it gave 1 to 4 eV, HSE06 missed the measured gap by 0.3 eV on average, and was up to about 1 eV too narrow in ionic ones.", "The remaining notes are on the crystal's structure and ground state.", "The gap in r²SCAN is typically 20 to 30% too narrow, by our tests."], "caution": "Some of these results are doubtful; see the notes after them.", "values": {"refractive_index_at_long_wavelengths": 1.83, "electronic_permittivity": 3.34, "refractive_index_at_589_nm": 1.89, "abbe_number": 18, "onset_of_direct_absorption_at_1_per_μm_eV": 3.47, "onset_above_band_gap_eV": 0.02, "onset_of_direct_absorption_at_10_per_μm_eV": 4.64, "direct_absorption_at_589_nm_per_μm": 0, "efficiency_of_an_ideal_solar_cell_0.5_μm_thick_by_direct_absorption_percent": 1.3}, "structure": {"cell": {"a": 9.909}, "sites": [["Na", "24e", 0.2309, 0, 0], ["O", "4a", 0, 0, 0], ["S", "4b", 0.5, 0.5, 0.5], ["I", "8c", 0.25, 0.25, 0.25]], "relaxed_in": "r²SCAN", "starting_structure": "a calculated one from the Open Quantum Materials Database"}, "ground_state": {"method": "r²SCAN", "program": "dft", "energy_above_hull_meV_per_atom": 25, "magnetic_order": "none"}, "notes_on_the_results": {"notes": ["Every transition is moved up by 0.50 eV, which makes the least direct gap 3.46 eV, as in HSE06. That is also its band gap.", "The transition across r²SCAN's least direct gap, at Γ, is allowed: its Kane energy 2|p|²/m is 5.15 eV, as a mean over polarisations. That is summed over the 3 transitions within about 0.03 eV of the lowest.", "Up to 10 eV, the mean ε₂, smoothed by 0.1 eV, has peaks of 3.3 at 5.3 eV, 6.6 at 7.3 eV and 4.6 at 9.0 eV.", "Spin–orbit coupling, which is left out, narrows the least direct gap by 0.08 eV, and may move the onsets by as much."]}, "run_times": {"this_property": ["HSE06 single point (10 atoms, 4×4×4 k-mesh): 13 s on 16 vCPUs (Intel Xeon).", "r²SCAN single point with independent-particle optics (10 atoms, 4×4×4 k-mesh, 95 bands, k·p interpolation between the k-points): 40 s on 4 vCPUs (Intel Xeon).", "r²SCAN single point with independent-particle optics (10 atoms, 4×4×4 k-mesh, 1 k-point for the optics, 21 empty bands): 12 s on 4 vCPUs (Intel Xeon).", "Together these used 6.9 vCPU-minutes."]}}